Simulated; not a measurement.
{"formula": "Tl8PaSe6", "space_group": "R-3", "property": "refractive index and optical absorption", "method": {"name": "r²SCAN+rVV10 by independent particles, moved to HSE06's gap, without excitons, local fields, phonons or spin–orbit coupling", "program": "dft", "known_error": "In our test on PbTe, whose gap spin–orbit coupling nearly closes, this method falsely made it a solar cell of 28% efficiency."}, "notes": ["Spin–orbit coupling, which is left out, splits a partly filled f shell, and may change the gap and this spectrum markedly.", "The onsets share the error of HSE06's gap. We have no test on such magnets, and in our tests on four magnetic dioxides of actinides HSE06 missed the measured gap by 0.3 eV on average.", "Coordinates of k are in the reciprocal axes of the conventional cell.", "The remaining notes are on the crystal's structure and ground state.", "Few compounds of Pa have been made, so a missing competing phase is likelier than usual.", "A partly filled 5f shell has several states in r²SCAN, and a calculation can end in one that is up to 0.1 eV per atom above the lowest, with another gap and another ranking of the magnetic orders.", "r²SCAN puts the filled 5f levels of protactinium too high and the empty ones too low, so the real gap may be much wider than r²SCAN's.", "The ground state's two gaps alone don't show whether spin–orbit coupling has inverted the bands.", "With spin–orbit coupling a gap in r²SCAN+rVV10 is usually too narrow, unless the bands are inverted, so it needn't be nearer the real one than the gap without.", "r²SCAN+rVV10 can choose the wrong magnetic order, or give one to a crystal that really has none."], "caution": "Some of these results are doubtful; see the notes after them.", "values": {"refractive_index_at_long_wavelengths": 2.88, "electronic_permittivity": 8.31, "refractive_index_at_589_nm": 3.11, "refractive_index_at_589_nm_by_polarisation": {"across c": 3.11, "along c": 3.09}, "birefringence_at_long_wavelengths": 0.061, "birefringence_at_589_nm": 0.018, "abbe_number": null, "onset_of_direct_absorption_at_1_per_μm_eV": 1.6, "onset_above_band_gap_eV": 0.1, "onset_of_direct_absorption_at_10_per_μm_eV": 3.1, "direct_absorption_at_589_nm_per_μm": 1.4, "efficiency_of_an_ideal_solar_cell_0.5_μm_thick_by_direct_absorption_percent": 22.2}, "structure": {"cell": {"a": 7.678, "c": 28.05}, "sites": [["Tl", "6c", 0, 0, 0.3312], ["Tl", "18f", 0.0096, 0.3481, 0.8799], ["Pa", "3a", 0, 0, 0], ["Se", "18f", 0.0121, 0.3052, 0.0618]], "relaxed_in": "r²SCAN+rVV10", "starting_structure": "a calculated one from the Alexandria database"}, "ground_state": {"method": "r²SCAN+rVV10", "program": "dft", "energy_above_hull_meV_per_atom": 22, "magnetic_order": "ferromagnetic", "kind_of_order_is_decided_in_this_method": false}, "notes_on_the_results": {"notes": ["Spin–orbit coupling takes much of r²SCAN+rVV10's gap, so this spectrum, which lacks it, may be far from the real one.", "Every transition is moved up by 1.19 eV, which makes the least direct gap 1.54 eV, as in HSE06. The band gap in HSE06 is 1.50 eV, and without a phonon or the flip of a spin nothing is absorbed between the two.", "The transition across r²SCAN+rVV10's least direct gap, at the zone-boundary point k = (0.5, 0, 0.5), is forbidden or nearly so: its Kane energy 2|p|²/m is under 0.01 eV. The first transition at that point whose mean Kane energy is 1 eV or more lies 1.61 eV higher.", "Some polarisation reaches 1 per μm at 1.57 eV, and at 1.67 eV all of them do, a spread of 0.10 eV. By axis, it is first reached at 1.67 eV across c and 1.57 eV along c.", "Up to 9 eV, the mean ε₂, smoothed by 0.1 eV, has peaks of 0.72 at 1.8 eV and 17 at 4.9 eV.", "Light of 589 nm lies above the direct gap, so the index there is the real part of a complex one, which we haven't tested and which can change fast with the wavelength. The mean index rises by 0.2849 from 656 to 486 nm, for an Abbe number of 7.4, which doesn't count, since the crystal absorbs at or near those wavelengths.", "Sunlight (AM1.5G) offers 28.9 mA/cm² above the band gap of 1.50 eV, of which a film 500 nm thick on a mirror, with no reflection at its front, absorbs 20.2. With only the radiative loss of a perfect absorber with that gap, a film's efficiency would be 22.2%. That is as uncertain as the absorption near the edge.", "The shift exceeds the gap that it corrects, so the strength of the absorption near the edge is uncertain. Where that absorption is strong, the index is uncertain too, even at long wavelengths. In a magnet one shift for all transitions is crude, and those within an ion's own shell, which colour many such crystals, are missing. Local fields would lower the index and the absorption most for light polarised perpendicular to its layers. In our tests on four layered semiconductors, that index less the one within the layers was 0.2 to 0.6 too high, so a large birefringence may be half the real one, and a small one many times too small or of the wrong sign. With Tl and Pa, spin–orbit coupling could lower the edge by anything from almost nothing to about 1.2 eV, and no value from this spectrum is corrected for that. If p, d or f levels of Tl and Pa form a band edge, spin–orbit coupling mixes them, which can brighten a weak or forbidden transition, though not one that parity forbids, and can shrink the spread between polarisations. r²SCAN+rVV10 misplaces the f levels of Pa, so the transitions from or to them are unreliable.", "The remaining notes are on the crystal's structure and ground state.", "The ground state's moments on protactinium are the spins alone, without the orbital moments that spin–orbit coupling brings. The real moments on protactinium, and their order, may be quite different, or they may vanish.", "The magnetic order is undecided, since the lowest states are too close to rank with confidence. The spins lie 7.7 Å or more apart and hardly couple, so they would be paramagnetic at all but the lowest temperatures."]}, "run_times": {"this_property": ["HSE06 single point with band energies, 2 runs (15 atoms, 16 k-points, bands at 5 k-points, spin-polarised): 5.7 to 7.0 min each on 16 vCPUs (Intel Xeon).", "PBEsol+U single point, 2 runs (15 atoms, 2×2×2 k-mesh, spin-polarised): 23 to 60 s each on 4 vCPUs (Intel Xeon).", "PBEsol+U search for the lowest filling of the orbitals (15 atoms, 2×2×2 k-mesh, spin-polarised, light settings): 51 s on 4 vCPUs (Intel Xeon).", "r²SCAN+rVV10 single point with independent-particle optics, 2 runs (15 atoms, 98 k-points, spin-polarised): 85 s (1 k-point for the optics, 32 empty bands) and 14 min (95 empty bands, k·p interpolation between the k-points) on 16 vCPUs (Intel Xeon).", "Together these used 7.6 vCPU-hours."]}}